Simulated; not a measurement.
{"material": "CaCu2P2", "space_group": "I4/mmm (139)", "method": "Plane-wave PAW DFT in our DFT code, on a perfect, fully ordered crystal, which may really be disordered, or stable only at another pressure or temperature. The main method, r²SCAN, relaxed it at 0 K within its space group, and searched its primitive cell for a lower electronic or magnetic state. Its Fermi surface is in r²SCAN, PBEsol, LAK (the meta-GGA of Lebeda, Aschebrock and Kümmel) and HSE06, all from that structure and any moments, with no further search. Spin–orbit coupling is left out unless it's named. The interpolated bands were cut into sheets at a row of energies, for a thermal mean at 295 K, and Chambers's formula was summed over the electrons' semiclassical orbits on them, without magnetic breakdown. Except in any section on phonons, the scattering isn't calculated. Every state is assumed to have either the same mean free path λ or the same relaxation time, whose size then cancels from the weak-field Hall coefficient.", "definitions": "The Hall tensor R is that of E = (R B) × J, and is negative for electrons. Its mean is a third of its trace. The Hall density is 1/|eR|, from that mean, and counts the carriers only for a single round pocket. ρλ is the resistivity times an equal path, and its mean is that of the mean conductivity. The Hall mobility is the size of the mean R over the mean resistivity, so in an anisotropic metal it mixes directions. It's left out where the anisotropy is extreme, or puts it above the mobility for every choice of axes. The ballistic conductance is per area of the named plane. x lies along a, y in the plane of a and b, and z at right angles to both.", "tests": "Our tests, as shares of a Hall tensor's largest component (or of 0.5e-10 m³/C, if that is more), for assumed scattering: in the main method, finer meshes and sheets moved about 4,000 metals' tensors at 0 K by a median 0.3%, about one in 100 by over 10%, and the worst by 56%. Our own sum over the triangles stands in for the orbits where the usual sheets failed, where ρλ differs over tenfold between directions, or where the tensors at 0 and 295 K lie very far apart. In PBEsol, VASP with BoltzTraP2 repeated 131 cells of up to 8 atoms within a median 2.5% for equal paths and 5% for equal times, though a tenth were over about 20% off, and the worst 73%. The finer settings moved the mean transverse magnetoresistance at 100 T nm by a median 0.3% of itself and up to 20%, where it's over 0.001%. HSE06's k-mesh is twice as coarse as the others', and neither it nor the phonons' meshes were tested.", "lab_check": "Our Hall coefficients missed their lab check, which was fixed beforehand for equal paths. In 15 nonmagnetic compounds at room temperature, two of them silicides and none an aluminide, the main method's differed from the measured ones by a median 59%, with one sign wrong, and 5 of 14 elements' signs were wrong too. For equal times the compounds' differed by 57%, with no sign wrong. With the phonons' own scattering they differed by 39%, with no sign wrong, in the 14 that gave a value. Most of the measurements are of films or were read off figures, and three doubtful ones were left out. Other studies of three of our worst misses, which we looked for only afterwards, differ from those used by up to tenfold and lie nearer to ours, so these figures may overstate our errors up to twofold.", "series": ["Crystals in I4/mmm with 1 Ca, 2 P and 2 X in the primitive cell: Hall coefficients", "Crystals in I4/mmm with 1 Ca, 2 Cu and 2 X in the primitive cell: Hall coefficients"], "doubts": ["Some of these results are doubtful; see the notes after them."], "with_the_phonons'_scattering": "Its phonons weren't calculated, so its stability is unchecked too.", "Hall_coefficient_at_295_K_for_assumed_scattering_1e-10_m3_C": {"r²SCAN": {"equal_mean_free_paths": {"field along a": -2.54, "field along c": -8.96, "mean": -4.68}, "equal_relaxation_times": {"field along a": 11.3, "field along c": -4.79, "mean": 5.97}}, "PBEsol": {"equal_mean_free_paths": {"field along a": -3.57, "field along c": -5.85, "mean": -4.33}, "equal_relaxation_times": {"field along a": 6.91, "field along c": -2.52, "mean": 3.77}}, "LAK": {"equal_mean_free_paths": {"field along a": -0.76, "field along c": -11.0, "mean": -4.17}, "equal_relaxation_times": {"field along a": 15.4, "field along c": -6.81, "mean": 8.0}}, "HSE06": {"equal_mean_free_paths": {"field along a": 3.15, "field along c": -21.2, "mean": -4.96}, "equal_relaxation_times": {"field along a": 26.8, "field along c": -11.3, "mean": 14.1}}}, "its_mean_for_equal_paths": {"sign": "All 4 methods with a value have it negative, though they share that assumption.", "range_across_methods_1e-10_m3_C": 0.79, "as_percent_of_their_mean_size": 17.0, "equal_times_give_the_opposite_sign_in": ["r²SCAN", "PBEsol", "LAK", "HSE06"]}, "by_band_in_r²SCAN_for_equal_paths": {"about": "The bands near the Fermi level, upwards in energy, but for those with next to no part. Two that a screw axis sticks together on a face of the zone count as one.", "bands": [{"percent_of_the_conductivity": 1.0, "part_of_the_mean_Hall_coefficient_1e-10_m3_C": 1.38}, {"percent_of_the_conductivity": 48.9, "part_of_the_mean_Hall_coefficient_1e-10_m3_C": 4.22}, {"percent_of_the_conductivity": 50.1, "part_of_the_mean_Hall_coefficient_1e-10_m3_C": -10.3}]}, "magnetoresistance": {"about": "The rise of the resistivity in a field, in % and to no finer than 0.001, for equal paths. It depends only on the field times the path. A mean is over fields and currents along x, y and z. These values have no lab check.", "transverse_mean": {"r²SCAN": {"100 T nm": 1.8, "1000 T nm": 53.0}, "PBEsol": {"100 T nm": 1.7, "1000 T nm": 48.0}, "LAK": {"100 T nm": 2.0, "1000 T nm": 58.0}, "HSE06": {"100 T nm": 2.2, "1000 T nm": 73.0}}, "longitudinal_mean": {"r²SCAN": {"100 T nm": 0.75, "1000 T nm": 9.9}, "PBEsol": {"100 T nm": 0.73, "1000 T nm": 11.0}, "LAK": {"100 T nm": 0.61, "1000 T nm": 7.9}, "HSE06": {"100 T nm": 0.63, "1000 T nm": 6.9}}, "in_r²SCAN_at_100_T_nm": {"field along x": {"current along x": 0.94, "current along y": 2.1, "current along z": 1.5}, "field along y": {"current along x": 2.1, "current along y": 0.94, "current along z": 1.5}, "field along z": {"current along x": 1.7, "current along y": 1.7, "current along z": 0.37}}}, "Fermi_surface": {"r²SCAN": {"rho_lambda_1e-16_ohm_m2": {"along a": 32.5, "along c": 25.6, "mean": 29.8}, "mean_speed_1e5_m_s": 5.07, "ballistic_conductance_1e15_S_m2": {"(001)": 0.268, "(100)": 0.234, "(110)": 0.238, "(101)": 0.241, "(111)": 0.244}}, "PBEsol": {"rho_lambda_1e-16_ohm_m2": {"along a": 27.0, "along c": 17.7, "mean": 23.0}, "mean_speed_1e5_m_s": 5.05, "ballistic_conductance_1e15_S_m2": {"(001)": 0.373, "(100)": 0.293, "(110)": 0.294, "(101)": 0.306, "(111)": 0.303}}, "LAK": {"rho_lambda_1e-16_ohm_m2": {"along a": 38.3, "along c": 31.2, "mean": 35.6}, "mean_speed_1e5_m_s": 4.82, "ballistic_conductance_1e15_S_m2": {"(001)": 0.219, "(100)": 0.196, "(110)": 0.202, "(101)": 0.203, "(111)": 0.206}}, "HSE06": {"rho_lambda_1e-16_ohm_m2": {"along a": 49.5, "along c": 46.6, "mean": 48.5}, "mean_speed_1e5_m_s": 5.04, "ballistic_conductance_1e15_S_m2": {"(001)": 0.15, "(100)": 0.146, "(110)": 0.154, "(101)": 0.151, "(111)": 0.155}}}, "at_0_K": {"Hall_coefficient_1e-10_m3_C": {"r²SCAN": {"equal_mean_free_paths": {"field along a": -4.21, "field along c": -10.4, "mean": -6.26}, "equal_relaxation_times": {"field along a": 10.5, "field along c": -5.83, "mean": 5.04}}, "HSE06": {"equal_mean_free_paths": {"field along a": -3.82, "field along c": -26.3, "mean": -11.3}, "equal_relaxation_times": {"field along a": 25.1, "field along c": -15.6, "mean": 11.5}}}, "largest_change_of_a_component_with_finer_meshes_and_sheets_in_r²SCAN": {"equal_mean_free_paths": {"1e-10_m3_C": 0.031, "percent_of_the_largest_component": 0.3}, "equal_relaxation_times": {"1e-10_m3_C": 0.014, "percent_of_the_largest_component": 0.1}}}, "copper_calculated_likewise": {"Hall_coefficient_at_295_K_1e-10_m3_C": {"with_the_phonons'_scattering": {"r²SCAN": -0.399, "PBEsol": -0.389, "RPBE": -0.477}, "equal_mean_free_paths": {"r²SCAN": -0.357, "PBEsol": -0.358, "LAK": -0.35, "HSE06": -0.375}, "equal_relaxation_times": {"r²SCAN": -0.452, "PBEsol": -0.453, "LAK": -0.444, "HSE06": -0.472}}, "transverse_magnetoresistance_at_100_T_nm_percent": {"r²SCAN": 0.027, "PBEsol": 0.027, "LAK": 0.027, "HSE06": 0.028}}, "structure_in_r²SCAN": {"conventional_cell": {"lengths_A": [3.9975, 3.9975, 9.7094], "angles_deg": [90.0, 90.0, 90.0]}, "primitive_vectors_A": [[-1.9988, 1.9988, 4.8547], [1.9988, -1.9988, 4.8547], [1.9988, 1.9988, -4.8547]], "fractional_sites": [["Ca", 0.0, 0.0, 0.0], ["Cu", 0.75, 0.25, 0.5], ["Cu", 0.25, 0.75, 0.5], ["P", 0.3812, 0.3812, 0.0], ["P", 0.6188, 0.6188, 0.0]]}, "notes_on_the_results": {"doubts": ["The mean Hall coefficient's sign depends on the scattering: r²SCAN's for equal paths is the opposite of that for equal times, and so may be wrong."]}, "run_times": ["r²SCAN relaxation of the crystal, with a search for lower electronic states, in our DFT code (5 atoms): 393 s on 32 vCPUs (Intel Xeon).", "r²SCAN Fermi sheets at 295 K, with their orbits in a magnetic field, in our DFT code (5 atoms): 150 s on 16 vCPUs (Intel Xeon).", "r²SCAN Fermi sheets at 0 K, with their orbits in a magnetic field, in our DFT code, 2 runs (5 atoms): 17 to 65 s each on 16 vCPUs (AMD EPYC, Intel Xeon).", "PBEsol Fermi sheets at 295 K, with their orbits in a magnetic field, in our DFT code (5 atoms): 234 s on 16 vCPUs (Intel Xeon).", "LAK Fermi sheets at 295 K, with their orbits in a magnetic field, in our DFT code (5 atoms): 134 s on 16 vCPUs (AMD EPYC).", "HSE06 Fermi sheets at 295 K, with their orbits in a magnetic field, in our DFT code (5 atoms): 145 s on 16 vCPUs (AMD EPYC).", "HSE06 Fermi sheets at 0 K, with their orbits in a magnetic field, in our DFT code (5 atoms): 36 s on 16 vCPUs (AMD EPYC)."]}